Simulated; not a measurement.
{"formula": "YPO4", "space_group": "I4_1/amd", "property": "relaxed structure and ground state", "method": {"name": "r²SCAN0", "program": "dft", "in_general": "The crystal is relaxed with density functional theory in a plane-wave PAW code, using r²SCAN0, a hybrid of r²SCAN with a quarter of exact exchange, with spin. DFT starts from a learned potential's guess (PET-MAD or PET-OMat) where that lies near the starting structure, and from the starting structure too where the guess goes far. A few collinear magnetic orders are tried wherever a moment survives, and the relaxation keeps the starting symmetry unless such an order lowers it. All this is at 0 K, for perfectly ordered crystals, without zero-point energy, spin–orbit coupling, a Hubbard U or long-range dispersion forces. Here r²SCAN relaxes each crystal first and searches its magnetic orders. r²SCAN0 then relaxes it again on a coarser k-mesh, and its energy is corrected to the usual mesh by the change that r²SCAN shows between the two. In HSE06, where we tested it, that leaves an error of about 2 meV per atom in an insulator, and up to 20 in a metal. Where both functionals give a crystal no moments and a gap of over 0.15 eV, and r²SCAN shows that the coarser mesh displaces its structure, that is corrected in the same way."}, "structure": {"origin_choice": 2, "cell": {"a": 6.871, "c": 5.997}, "sites": [["Y", "4a", 0, 0.75, 0.125], ["P", "4b", 0, 0.25, 0.375], ["O", "16h", 0, 0.0758, 0.2161]], "relaxed_in": "r²SCAN0", "starting_structure": "a measured one from the Crystallography Open Database", "before_relaxation": {"space_group": "I4_1/amd", "origin_choice": 2, "cell": {"a": 6.882, "c": 6.018}, "sites": [["Y", "4a", 0, 0.75, 0.125], ["P", "4b", 0, 0.25, 0.375], ["O", "16h", 0, 0.0749, 0.2147]]}}, "values": {"volume_Å3_per_atom": 11.8, "density_g_per_cm3": 4.31, "formation_energy_eV_per_atom": -3.383, "band_gap_eV": 9.07, "least_direct_gap_eV": 9.29, "magnetic_order": "none"}, "measured": ["Measured at an unlisted temperature: a = 6.882 Å and c = 6.018 Å (Milligan et al., Inorganica Chimica Acta 60, 39, 1982; COD 1530427). The relaxed volume is 0.7% smaller. In the measured cell, the relaxed fractional coordinates put every atom within 0.01 Å of its measured place."], "notes_on_the_results": {"notes": ["Relaxed YPO₄: space group I4_1/amd, 12 atoms in the primitive cell, 11.80 Å³ per atom, 4.31 g/cm³", "Neighbours: Y has 8 O (4 at 2.30 and 4 at 2.37 Å) [distorted YO₈ triangular dodecahedron]. P has 4 O at 1.53 Å. O has 1 P at 1.53 Å and 2 Y at 2.30 and 2.37 Å. The shortest Y–Y distance is 3.75 Å.", "Formation energy: −3.383 eV per atom, from hcp Y (space group P6_3/mmc, antiferromagnetic in the lowest state that our search found in r²SCAN0, unlike the real metal), black P (space group Cmce; measured enthalpies usually start from red P or else from white P, which lies higher) and O₂ molecules.", "Magnetism: no moments.", "r²SCAN had relaxed the crystal to 11.97 Å³ per atom.", "Band gap (r²SCAN0): 9.07 eV, indirect, from Γ to a point near k = (0.33, 0.33, 0). The least direct gap is 9.29 eV, at a point near k = (0.17, 0.17, 0). On this structure r²SCAN's gap is 6.63 eV, and its least direct gap is 6.83 eV. Here k is in the reciprocal axes of the conventional cell."]}, "run_times": {"this_calculation": ["r²SCAN single point, 4 runs (12 atoms): from 3 s (3×3×3 k-mesh) to 6 s (256 k-points) on 4 vCPUs (AMD EPYC), summing to 20 s.", "r²SCAN relaxation (12 atoms, 4×4×4 k-mesh, 5 steps): 7 s on 4 vCPUs (AMD EPYC).", "r²SCAN0 relaxation (12 atoms, 3×3×3 k-mesh, 6 steps): 11 s on 16 vCPUs (AMD EPYC).", "r²SCAN single point with band energies, 2 runs (12 atoms, 4×4×4 k-mesh): 3 s (bands at 17 k-points) and 10 s (bands at 51 k-points) on 4 vCPUs (AMD EPYC).", "r²SCAN0 single point with band energies (12 atoms, 32 k-points, bands at 2 k-points): 12 s on 16 vCPUs (Intel Xeon).", "Together these used 8.8 vCPU-minutes."]}}